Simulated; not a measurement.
{"formula": "Ca2ZnGa", "space_group": "P4/mmm", "property": "Bader charges", "method": {"name": "r²SCAN, with Bader's analysis of the density", "program": "our DFT code", "known_error": "In our tests on over 100 crystals, our DFT code's and VASP's mean charges of an element differed by 0.01 e in the median, and by about 0.3 e at most, in perchlorates, where our DFT code's match a calculation with all the electrons."}, "notes": ["A Bader charge is not an oxidation state: in a salt it's usually smaller, and in an alloy it also counts how the atoms share the space.", "Our own script averages the atoms' charges, and gives any maximum of the density on a bond between two like atoms of a non-metal or metalloid to those atoms.", "Electrons between the atoms, as in an electride, count as an atom's unless the density has a maximum there."], "caution": "The crystal's structure or ground state is in some doubt; see the notes after the results.", "structure": {"cell": {"a": 3.635, "c": 7.37}, "sites": [["Ca", "2g", 0, 0, 0.2503], ["Zn", "1c", 0.5, 0.5, 0], ["Ga", "1d", 0.5, 0.5, 0.5]], "relaxed_in": "r²SCAN", "starting_structure": "a calculated one from the Alexandria database"}, "values": {"mean_charges_e": {"Ca": 1.3, "Zn": -1.2, "Ga": -1.4}, "mean_basin_volumes_Å3": {"Ca": 15.1, "Zn": 32.4, "Ga": 34.8}}, "ground_state": {"method": "r²SCAN", "program": "our DFT code", "energy_above_hull_meV_per_atom": 47, "magnetic_order": "none"}, "notes_on_the_results": {"notes": ["The remaining notes are on the crystal's structure and ground state.", "Another structure of this formula, one from the Materials Project in space group Fm-3m, lies 15 meV per atom below the crystal."]}, "run_times": {"this_property": ["Our DFT code, r²SCAN single point with Bader charges (4 atoms, 2,028 k-points): 43 s on 4 vCPUs (Intel Xeon)."]}}